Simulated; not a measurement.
{"formula": "Li4SnGeO6", "space_group": "C2", "property": "band gap", "method": {"name": "HSE06, without phonons or spin–orbit coupling, but for the values that name the coupling", "program": "dft", "known_error": "In our tests on crystals other than halides to which it gave 4 to 6 eV, HSE06 missed 14 measured band gaps by 0.4 eV on average, nearly always too narrow, and 28 edges of absorption by as much, either way."}, "notes": ["HSE06's band edges were sought on its k-mesh, at points where the ground state's bands lie at or near their edges, and where its own levels pointed to a narrower gap. So a place that symmetry doesn't fix is usually taken from those bands, and is only rough.", "The change that spin–orbit coupling makes to the gap is from HSE06 made self-consistent with it.", "Coordinates of k are in the reciprocal axes of the conventional cell."], "structure": {"cell": {"a": 5.123, "b": 8.912, "c": 5.112, "beta": 109.08}, "sites": [["Li", "2a", 0, 0, 0], ["Li", "2a", 0, 0.3119, 0], ["Li", "2a", 0, 0.6787, 0], ["Li", "2b", 0, 0.8334, 0.5], ["Sn", "2b", 0, 0.4992, 0.5], ["Ge", "2b", 0, 0.1655, 0.5], ["O", "4c", 0.2184, 0.3226, 0.73], ["O", "4c", 0.2326, 0.1606, 0.2743], ["O", "4c", 0.2366, 0.0174, 0.7284]], "relaxed_in": "r²SCAN", "starting_structure": "a calculated one from the Open Quantum Materials Database"}, "values": {"band_gap_eV": 5.59, "gap_type": "indirect", "valence_top_at": "near k = (0.46, 0, −0.63)", "conduction_bottom_at": "Γ", "least_direct_gap_eV": 5.78, "least_direct_gap_at": "Γ", "band_gap_with_spin_orbit_eV": 5.59, "least_direct_gap_with_spin_orbit_eV": 5.78}, "ground_state": {"method": "r²SCAN", "program": "dft", "energy_above_hull_meV_per_atom": 11, "band_gap_eV": 4.54, "band_gap_with_spin_orbit_eV": 4.54, "magnetic_order": "none"}, "run_times": {"this_property": ["HSE06 single point with band energies, 2 runs (12 atoms): 9 s (36 k-points, bands at 1 k-point) and 15 s (60 k-points, bands at 7 k-points) on 16 vCPUs.", "HSE06+SOC single point with band energies (12 atoms, 36 k-points, bands at 1 k-point): 26 s on 16 vCPUs (AMD EPYC).", "Together these used 13 vCPU-minutes."]}}